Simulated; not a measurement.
{"formula": "Li2TcGaH6", "space_group": "Cm", "property": "band gap", "method": {"name": "HSE06, without phonons or spin–orbit coupling, but for the values that name the coupling", "program": "dft", "known_error": "In our tests on 150 semiconductors to which it gave 1 to 4 eV, HSE06 missed the measured gap by 0.3 eV on average, and was up to about 1 eV too narrow in ionic ones."}, "notes": ["HSE06's band edges were sought on its k-mesh, at points where the ground state's bands lie at or near their edges, and where its own levels pointed to a narrower gap. So a place that symmetry doesn't fix is usually taken from those bands, and is only rough.", "Coordinates of k are in the reciprocal axes of the conventional cell."], "values": {"band_gap_eV": 3.07, "gap_type": "indirect", "valence_top_at": "zone-boundary point k = (0, 1, 0)", "conduction_bottom_at": "zone-boundary point k = (0.5, 0.5, −0.5)", "least_direct_gap_eV": 3.74, "least_direct_gap_at": "near k = (0.25, 0.95, 0)", "band_gap_with_spin_orbit_eV": 3.07}, "structure": {"cell": {"a": 5.083, "b": 8.958, "c": 4.802, "beta": 102.43}, "sites": [["Li", "4b", 0, 0.1679, 0], ["Tc", "2a", 0.4717, 0, 0.9517], ["Ga", "2a", 0.4137, 0, 0.4367], ["H", "2a", 0.1408, 0, 0.8305], ["H", "2a", 0.7221, 0, 0.7624], ["H", "4b", 0.1839, 0.3793, 0.1787], ["H", "4b", 0.3787, 0.1651, 0.7865]], "relaxed_in": "r²SCAN", "starting_structure": "a calculated one from the Alexandria database"}, "ground_state": {"method": "r²SCAN", "program": "dft", "energy_above_hull_meV_per_atom": 38, "band_gap_eV": 2.51, "magnetic_order": "none"}, "notes_on_the_results": {"notes": ["Spin–orbit coupling doesn't change the gap in r²SCAN on this structure, and so is taken not to change HSE06's.", "The remaining notes are on the crystal's structure and ground state.", "The crystal's relaxation began in space group P1 with 10 atoms in the primitive cell, and ended within 0.03 Å of the higher symmetry of space group Cm."]}, "run_times": {"this_property": ["HSE06 single point with band energies (10 atoms, 120 k-points, bands at 6 k-points): 31 s on 16 vCPUs (Intel Xeon).", "r²SCAN+SOC single point with band energies (10 atoms, 120 k-points, with a search for the band edges over many further k-points): 25 s on 16 vCPUs (Intel Xeon).", "Together these used 15 vCPU-minutes.", "Of these, the runs added for a study of the band edges with spin–orbit coupling (methods run: r²SCAN+SOC) used 6.7 vCPU-minutes.", "A calculation may also rest on runs that weren't added for it."]}}